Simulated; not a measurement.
{"formula": "KPb2", "space_group": "P6_3/mmc", "property": "optical response and colour of a metal", "method": {"name": "r²SCAN", "program": "dft", "known_error": "In our tests on 21 metals, its reflectance near 633 nm missed the measured one by 4 percentage points in the median, but by 19 to 28 in copper, TiN and AuAl₂, and in an earlier test by 38 in VN."}, "notes": ["The spectrum is that of independent particles, without local fields or spin–orbit coupling. The free electrons' damping isn't calculated, but taken as 0.1 eV. The transitions between bands are smeared by 0.1 eV, and their lifetimes, which would smooth peaks and dips, are left out.", "A reflectance is a flat surface's at normal incidence, and the colour is that of its mirror reflection in daylight. They and ε are means over polarisations. The film is free-standing and has that mean ε, and the sunlight is AM1.5G. The sphere is far smaller than the wavelength, and a value for a range is a mean over photon energy.", "The lowest plasmon is taken as the first energy at which ε₁ rises through zero with an ε₂ under 2, or under 5 if that zero is sharp. The strongest peak of energy loss can lie far higher. Over 8 eV ε₁ often grazes zero, so the plasmon can be many eV wide, and another zero could have counted. Its energy hasn't been tested against measurement."], "values": {"unscreened_plasma_energy_of_free_electrons_eV": 4.31, "least_unscreened_plasma_energy_over_polarisations_eV": 4.03, "polarisation_of_plasmon_and_onset": "none, as they are those of the mean ε", "lowest_plasmon_eV": 10.42, "interband_onset_eV": null, "reflectance_percent": {"450 nm": 57, "550 nm": 67, "633 nm": 69, "650 nm": 70}, "permittivity_at_633_nm": {"ε1": -11, "ε2": 14}, "interband_ε2": {"0.5 eV": 52, "0.75 eV": 52, "1 eV": 43, "1.25 eV": 29, "1.5 eV": 22, "2 eV": 13, "3 eV": 7.6, "5 eV": 3.9}, "plasmonic_quality_−ε1/ε2_at_633_nm": 0.82, "colour_CIELAB": {"L*": 85, "a*": 0, "b*": 8, "C*": 8}, "sunlight_absorbed_by_an_opaque_piece_percent": 32, "daylight_through_a_10_nm_film_percent": 34, "width_of_hyperbolic_range_eV": 0.0, "absorption_of_a_small_sphere_in_water_um2_per_um3": {"400 to 700 nm": 26, "700 to 1350 nm": 4.2}, "mean_interband_ε2_from_800_to_2500_nm": 41}, "structure": {"cell": {"a": 6.714, "c": 10.832}, "sites": [["K", "4f", "1/3", "2/3", 0.0651], ["Pb", "2a", 0, 0, 0], ["Pb", "6h", 0.8332, 0.6664, 0.25]], "relaxed_in": "r²SCAN", "starting_structure": "a measured one from the Crystallography Open Database"}, "ground_state": {"method": "r²SCAN", "program": "dft", "energy_above_hull_meV_per_atom": 13, "magnetic_order": "none"}, "notes_on_the_results": {"notes": ["The free electrons' plasma energy is 4.31 eV (4.4 across c and 4.0 along c). With the transitions between bands, the lowest plasmon lies at 10.42 eV, where the mean ε₁ rises through zero and ε₂, with the free electrons' part, is 0.57.", "The mean ε₂ of the transitions between bands is already over 1 at 0.3 eV, the lowest energy that is looked at, so no onset is given. A clear window, in which it stays under 1 just above the plasmon, is looked for only where the plasmon lies under 5 eV.", "At 633 nm, depending on the polarisation, it reflects 71% across c and 64% along c, a contrast of 7 points.", "Between 0.5 and 5 eV, a small sphere of it in water absorbs with its most prominent peak at 3.64 eV, where its cross-section for each volume is 82 μm² per μm³ and ε is −2.7 + 3.9i for the polarisation that absorbs most. By 5 eV that cross-section has risen further, to 124. The sphere's plasmon needs ε₁ near −3.5 and a small ε₂.", "From 0.81 eV to 1.08 eV, ε₁ is negative for one polarisation and positive for another. But to count as hyperbolic it has to be larger in size than ε₂ in both, and no such range is 0.05 eV wide. Within that stretch it comes nearest at 0.92 eV, where ε is −30 + 53i across c and 8.1 + 36i along c."]}, "run_times": {"this_property": ["r²SCAN single point with independent-particle optics (12 atoms, 196 k-points, 112 empty bands): 46 min on 4 vCPUs (AMD EPYC)."]}}